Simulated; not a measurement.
{"series": "Ions by the loss of F from MF(NH2), in the gas", "what_changes": "the central atom, M", "about": "These values are gathered from the members' own records, and the series may have further members that aren't given here. A pair of members is compared in the methods that have both. The methods disagree on it if two put it in opposite orders, each by more than any stated margin, and it's otherwise too close to tell if one is within that margin. Signs are counted likewise. A percentage is null where the mean size is within the margin. Agreement between methods doesn't show that they're right.", "quantities": [{"quantity": "the threshold at 0 K of dissociative attachment, with the electron on what is lost, in eV", "methods_and_checks": ["A threshold is the least energy that an electron has to bring for the parts at rest, with no barrier or resonance calculated, and a negative one means that the step gives out energy. Single points in PySCF, in a triple-zeta basis with diffuse functions (quadruple zeta for CCSD(T)), on ωB97X-D3(BJ) structures, with a shared spin–orbit shift and, unless the value is vertical, zero-point energy. A member may never have been made. Each ion has the lowest form that any start reached. Other isomers weren't searched for, and may lie lower. Thresholds of attachment aren't checked against measurements."], "members": [{"member": "e⁻ + MgF(NH2) → Mg(NH2) + F⁻", "ωB97M-V": 2.79, "PBE0-D3(BJ)": 2.61, "r²SCAN-D4": 2.67, "B2GP-PLYP-D3(BJ)": 2.68, "CCSD(T)": 2.8}, {"member": "e⁻ + TiF(NH2) → Ti(NH2) + F⁻", "ωB97M-V": 3.14, "PBE0-D3(BJ)": 3.11, "r²SCAN-D4": 3.24, "B2GP-PLYP-D3(BJ)": 3.16, "CCSD(T)": 3.29}, {"member": "e⁻ + ZrF(NH2) → Zr(NH2) + F⁻", "note": "The methods disagree on the spin of Zr(NH2): the quartet is lower in PBE0-D3(BJ) and r²SCAN-D4, by up to 0.06 eV. The relaxed Zr(NH2) is taken as the doublet in every method. The singlet of ZrF(NH2) lies too close to its triplet to be sure of its spin. Its own record has more doubts.", "ωB97M-V": 3.25, "PBE0-D3(BJ)": 3.5, "r²SCAN-D4": 3.58, "B2GP-PLYP-D3(BJ)": 3.32, "CCSD(T)": 3.2}, {"member": "e⁻ + HfF(NH2) → Hf(NH2) + F⁻", "ωB97M-V": 3.51, "PBE0-D3(BJ)": 3.49, "r²SCAN-D4": 3.64, "B2GP-PLYP-D3(BJ)": 3.53, "CCSD(T)": 3.58}, {"member": "e⁻ + TaF(NH2) → Ta(NH2) + F⁻", "note": "The methods disagree on the spin of TaF(NH2): the quartet is lower in PBE0-D3(BJ), by up to 0.08 eV. The relaxed TaF(NH2) is taken as the doublet in every method. In the reference determinant of B2GP-PLYP-D3(BJ), TaF(NH2) is a mixture of spins (⟨S²⟩ is 1.31, against 0.75 for a pure doublet), which makes B2GP-PLYP-D3(BJ) less sure. Its own record has more doubts.", "ωB97M-V": 3.21, "PBE0-D3(BJ)": 3.22, "r²SCAN-D4": 3.36, "B2GP-PLYP-D3(BJ)": 3.18, "CCSD(T)": 3.18}, {"member": "e⁻ + MoF(NH2) → Mo(NH2) + F⁻", "note": "Mo(NH2) keeps 1 imaginary mode, of up to 197i cm⁻¹, which pushing the atoms that way didn't remove.", "ωB97M-V": 2.25, "PBE0-D3(BJ)": 2.24, "r²SCAN-D4": 2.31, "B2GP-PLYP-D3(BJ)": 2.26, "CCSD(T)": 2.28}, {"member": "e⁻ + WF(NH2) → W(NH2) + F⁻", "note": "The methods disagree on the spin of WF(NH2): the quintet is lower in PBE0-D3(BJ) and r²SCAN-D4, by up to 0.37 eV. The relaxed WF(NH2) is taken as the triplet in every method. The methods disagree on the spin of WF(NH2): the singlet is lower in r²SCAN-D4, by up to 0.10 eV. The relaxed WF(NH2) is taken as the triplet in every method. Its own record has more doubts.", "ωB97M-V": 2.8, "PBE0-D3(BJ)": 2.74, "r²SCAN-D4": 2.83, "B2GP-PLYP-D3(BJ)": 2.78, "CCSD(T)": 2.64}, {"member": "e⁻ + RuF(NH2) → Ru(NH2) + F⁻", "ωB97M-V": 1.6, "PBE0-D3(BJ)": 1.72, "r²SCAN-D4": 1.88, "B2GP-PLYP-D3(BJ)": 1.64, "CCSD(T)": 1.78}, {"member": "e⁻ + CoF(NH2) → Co(NH2) + F⁻", "note": "In r²SCAN-D4, CoF(NH2) slid away from the electronic state that it started in. In ωB97M-V, Co(NH2) is a mixture of spins (⟨S²⟩ is 2.20, against 2.00 for a pure triplet), and no energy is corrected for that.", "ωB97M-V": 1.98, "PBE0-D3(BJ)": 2.14, "r²SCAN-D4": 2.22, "B2GP-PLYP-D3(BJ)": 2.29, "CCSD(T)": 2.23}, {"member": "e⁻ + RhF(NH2) → Rh(NH2) + F⁻", "note": "The doublet of RhF(NH2) lies too close to its quartet to be sure of its spin.", "ωB97M-V": 0.85, "PBE0-D3(BJ)": 0.99, "r²SCAN-D4": 1.13, "B2GP-PLYP-D3(BJ)": 0.83, "CCSD(T)": 0.93}, {"member": "e⁻ + IrF(NH2) → Ir(NH2) + F⁻", "note": "The quartet of IrF(NH2) lies too close to its doublet to be sure of its spin. In the reference determinant of B2GP-PLYP-D3(BJ), IrF(NH2) is a mixture of spins (⟨S²⟩ is 1.01, against 0.75 for a pure doublet), which makes B2GP-PLYP-D3(BJ) less sure.", "ωB97M-V": 1.35, "PBE0-D3(BJ)": 1.42, "r²SCAN-D4": 1.63, "B2GP-PLYP-D3(BJ)": 1.27, "CCSD(T)": 1.41}, {"member": "e⁻ + CuF(NH2) → Cu(NH2) + F⁻", "note": "The double hybrid lies 0.83 eV outside the other functionals' range for this value. Either side may be wrong, as where one determinant describes a species badly.", "ωB97M-V": 0.89, "PBE0-D3(BJ)": 1.06, "r²SCAN-D4": 1.42, "B2GP-PLYP-D3(BJ)": 0.06, "CCSD(T)": 0.82}, {"member": "e⁻ + ZnF(NH2) → Zn(NH2) + F⁻", "ωB97M-V": 2.07, "PBE0-D3(BJ)": 2.01, "r²SCAN-D4": 2.05, "B2GP-PLYP-D3(BJ)": 2.01, "CCSD(T)": 2.17}, {"member": "e⁻ + BF(NH2) → B(NH2) + F⁻", "ωB97M-V": 2.12, "PBE0-D3(BJ)": 2.54, "r²SCAN-D4": 2.65, "B2GP-PLYP-D3(BJ)": 2.29, "CCSD(T)": 2.12}, {"member": "e⁻ + AlF(NH2) → Al(NH2) + F⁻", "ωB97M-V": 1.39, "PBE0-D3(BJ)": 1.67, "r²SCAN-D4": 1.89, "B2GP-PLYP-D3(BJ)": 1.59, "CCSD(T)": 1.58}, {"member": "e⁻ + GaF(NH2) → Ga(NH2) + F⁻", "ωB97M-V": 0.09, "PBE0-D3(BJ)": 0.25, "r²SCAN-D4": 0.4, "B2GP-PLYP-D3(BJ)": 0.16, "CCSD(T)": 0.15}, {"member": "e⁻ + InF(NH2) → In(NH2) + F⁻", "ωB97M-V": -0.21, "PBE0-D3(BJ)": -0.11, "r²SCAN-D4": 0.05, "B2GP-PLYP-D3(BJ)": -0.31, "CCSD(T)": -0.25}, {"member": "e⁻ + SiF(NH2) → Si(NH2) + F⁻", "ωB97M-V": 3.06, "PBE0-D3(BJ)": 2.89, "r²SCAN-D4": 2.93, "B2GP-PLYP-D3(BJ)": 2.92, "CCSD(T)": 2.99}, {"member": "e⁻ + GeF(NH2) → Ge(NH2) + F⁻", "ωB97M-V": 2.18, "PBE0-D3(BJ)": 2.14, "r²SCAN-D4": 2.2, "B2GP-PLYP-D3(BJ)": 2.14, "CCSD(T)": 2.18}, {"member": "e⁻ + SnF(NH2) → Sn(NH2) + F⁻", "ωB97M-V": 1.9, "PBE0-D3(BJ)": 1.88, "r²SCAN-D4": 1.96, "B2GP-PLYP-D3(BJ)": 1.86, "CCSD(T)": 1.91}], "agreement": {"margin": 0.05, "all methods": {"on_each_member's_sign": {"agree": 19, "disagree": 0, "too_close_to_tell": 1}, "on_each_pair's_order": {"agree": 172, "disagree": 10, "too_close_to_tell": 8}}, "PBE0-D3(BJ) against ωB97M-V": {"on_each_member's_sign": {"agree": 20, "disagree": 0}, "on_each_pair's_order": {"agree": 179, "disagree": 3, "too_close_to_tell": 8}, "mean_difference": 0.0645, "mean_absolute_difference_as_percent_of_the_mean_size": 6.1, "mean_absolute_difference_in_changes_between_members_as_percent_of_their_mean_size": 14.2}, "r²SCAN-D4 against ωB97M-V": {"on_each_member's_sign": {"agree": 19, "disagree": 0, "too_close_to_tell": 1}, "on_each_pair's_order": {"agree": 179, "disagree": 3, "too_close_to_tell": 8}, "mean_difference": 0.191, "mean_absolute_difference_as_percent_of_the_mean_size": 10.7, "mean_absolute_difference_in_changes_between_members_as_percent_of_their_mean_size": 18.8}, "B2GP-PLYP-D3(BJ) against ωB97M-V": {"on_each_member's_sign": {"agree": 20, "disagree": 0}, "on_each_pair's_order": {"agree": 176, "disagree": 4, "too_close_to_tell": 10}, "mean_difference": -0.028, "mean_absolute_difference_as_percent_of_the_mean_size": 5.9, "mean_absolute_difference_in_changes_between_members_as_percent_of_their_mean_size": 16.1}, "CCSD(T) against ωB97M-V": {"on_each_member's_sign": {"agree": 20, "disagree": 0}, "on_each_pair's_order": {"agree": 178, "disagree": 4, "too_close_to_tell": 8}, "mean_difference": 0.0385, "mean_absolute_difference_as_percent_of_the_mean_size": 4.0, "mean_absolute_difference_in_changes_between_members_as_percent_of_their_mean_size": 9.5}}}, {"quantity": "the threshold at 0 K of dissociative ionisation, in eV", "methods_and_checks": ["A threshold is the least energy that an electron has to bring for the parts at rest, with no barrier or resonance calculated, and a negative one means that the step gives out energy. Single points in PySCF, in a triple-zeta basis with diffuse functions (quadruple zeta for CCSD(T)), on ωB97X-D3(BJ) structures, with a shared spin–orbit shift and, unless the value is vertical, zero-point energy. A member may never have been made. Each ion has the lowest form that any start reached. Other isomers weren't searched for, and may lie lower. The check that follows covers only the members that are marked as within it. On 16 measured thresholds of dissociative ionisation (of halomethanes, three hydrides and three carbonyls), ωB97M-V is off by a mean of 0.25 eV (2.1%), which passes the limit of 3% that was set beforehand, as do its trends."], "members": [{"member": "e⁻ + MgF(NH2) → Mg(NH2)⁺ + F + 2 e⁻", "ωB97M-V": 13.11, "PBE0-D3(BJ)": 13.03, "r²SCAN-D4": 13.14, "B2GP-PLYP-D3(BJ)": 13.16, "CCSD(T)": 13.23}, {"member": "e⁻ + TiF(NH2) → Ti(NH2)⁺ + F + 2 e⁻", "ωB97M-V": 12.63, "PBE0-D3(BJ)": 12.63, "r²SCAN-D4": 12.92, "B2GP-PLYP-D3(BJ)": 12.73, "CCSD(T)": 12.93}, {"member": "e⁻ + ZrF(NH2) → Zr(NH2)⁺ + F + 2 e⁻", "note": "The singlet of ZrF(NH2) lies too close to its triplet to be sure of its spin.", "ωB97M-V": 12.65, "PBE0-D3(BJ)": 12.61, "r²SCAN-D4": 12.74, "B2GP-PLYP-D3(BJ)": 12.68, "CCSD(T)": 12.77}, {"member": "e⁻ + HfF(NH2) → Hf(NH2)⁺ + F + 2 e⁻", "note": "In ωB97M-V, Hf(NH2)⁺ is a mixture of spins (⟨S²⟩ is 0.18, against 0.00 for a pure singlet), and no energy is corrected for that.", "ωB97M-V": 13.09, "PBE0-D3(BJ)": 12.96, "r²SCAN-D4": 13.14, "B2GP-PLYP-D3(BJ)": 13.15, "CCSD(T)": 13.24}, {"member": "e⁻ + TaF(NH2) → Ta(NH2)⁺ + F + 2 e⁻", "note": "The methods disagree on the spin of TaF(NH2): the quartet is lower in PBE0-D3(BJ), by up to 0.08 eV. The relaxed TaF(NH2) is taken as the doublet in every method. In the reference determinant of B2GP-PLYP-D3(BJ), TaF(NH2) is a mixture of spins (⟨S²⟩ is 1.31, against 0.75 for a pure doublet), which makes B2GP-PLYP-D3(BJ) less sure. Its own record has more doubts.", "ωB97M-V": 13.55, "PBE0-D3(BJ)": 13.2, "r²SCAN-D4": 13.43, "B2GP-PLYP-D3(BJ)": 13.42, "CCSD(T)": 13.52}, {"member": "e⁻ + MoF(NH2) → Mo(NH2)⁺ + F + 2 e⁻", "ωB97M-V": 12.33, "PBE0-D3(BJ)": 12.23, "r²SCAN-D4": 12.38, "B2GP-PLYP-D3(BJ)": 12.34, "CCSD(T)": 12.34}, {"member": "e⁻ + WF(NH2) → W(NH2)⁺ + F + 2 e⁻", "note": "The methods disagree on the spin of WF(NH2): the quintet is lower in PBE0-D3(BJ) and r²SCAN-D4, by up to 0.37 eV. The relaxed WF(NH2) is taken as the triplet in every method. The methods disagree on the spin of WF(NH2): the singlet is lower in r²SCAN-D4, by up to 0.10 eV. The relaxed WF(NH2) is taken as the triplet in every method.", "ωB97M-V": 13.11, "PBE0-D3(BJ)": 12.57, "r²SCAN-D4": 12.6, "B2GP-PLYP-D3(BJ)": 12.96, "CCSD(T)": 12.88}, {"member": "e⁻ + RuF(NH2) → Ru(NH2)⁺ + F + 2 e⁻", "ωB97M-V": 12.24, "PBE0-D3(BJ)": 12.19, "r²SCAN-D4": 12.42, "B2GP-PLYP-D3(BJ)": 12.24, "CCSD(T)": 12.39}, {"member": "e⁻ + CoF(NH2) → Co(NH2)⁺ + F + 2 e⁻", "note": "In r²SCAN-D4, CoF(NH2) slid away from the electronic state that it started in.", "ωB97M-V": 12.64, "PBE0-D3(BJ)": 12.54, "r²SCAN-D4": 12.77, "B2GP-PLYP-D3(BJ)": 12.75, "CCSD(T)": 12.82}, {"member": "e⁻ + RhF(NH2) → Rh(NH2)⁺ + F + 2 e⁻", "note": "The doublet of RhF(NH2) lies too close to its quartet to be sure of its spin.", "ωB97M-V": 11.7, "PBE0-D3(BJ)": 11.62, "r²SCAN-D4": 11.84, "B2GP-PLYP-D3(BJ)": 11.68, "CCSD(T)": 11.79}, {"member": "e⁻ + IrF(NH2) → Ir(NH2)⁺ + F + 2 e⁻", "note": "The quartet of IrF(NH2) lies too close to its doublet to be sure of its spin. In the reference determinant of B2GP-PLYP-D3(BJ), IrF(NH2) is a mixture of spins (⟨S²⟩ is 1.01, against 0.75 for a pure doublet), which makes B2GP-PLYP-D3(BJ) less sure.", "ωB97M-V": 12.73, "PBE0-D3(BJ)": 12.61, "r²SCAN-D4": 12.98, "B2GP-PLYP-D3(BJ)": 12.7, "CCSD(T)": 12.89}, {"member": "e⁻ + CuF(NH2) → Cu(NH2)⁺ + F + 2 e⁻", "note": "The double hybrid lies 0.73 eV outside the other functionals' range for this value. Either side may be wrong, as where one determinant describes a species badly.", "ωB97M-V": 12.1, "PBE0-D3(BJ)": 12.13, "r²SCAN-D4": 12.63, "B2GP-PLYP-D3(BJ)": 11.37, "CCSD(T)": 12.11}, {"member": "e⁻ + ZnF(NH2) → Zn(NH2)⁺ + F + 2 e⁻", "ωB97M-V": 13.37, "PBE0-D3(BJ)": 13.24, "r²SCAN-D4": 13.49, "B2GP-PLYP-D3(BJ)": 13.32, "CCSD(T)": 13.44}, {"member": "e⁻ + BF(NH2) → B(NH2)⁺ + F + 2 e⁻", "ωB97M-V": 14.49, "PBE0-D3(BJ)": 14.54, "r²SCAN-D4": 14.57, "B2GP-PLYP-D3(BJ)": 14.48, "CCSD(T)": 14.54}, {"member": "e⁻ + AlF(NH2) → Al(NH2)⁺ + F + 2 e⁻", "ωB97M-V": 13.22, "PBE0-D3(BJ)": 13.23, "r²SCAN-D4": 13.38, "B2GP-PLYP-D3(BJ)": 13.28, "CCSD(T)": 13.4}, {"member": "e⁻ + GaF(NH2) → Ga(NH2)⁺ + F + 2 e⁻", "ωB97M-V": 11.93, "PBE0-D3(BJ)": 11.92, "r²SCAN-D4": 12.21, "B2GP-PLYP-D3(BJ)": 12.03, "CCSD(T)": 12.09}, {"member": "e⁻ + InF(NH2) → In(NH2)⁺ + F + 2 e⁻", "ωB97M-V": 11.03, "PBE0-D3(BJ)": 10.92, "r²SCAN-D4": 11.2, "B2GP-PLYP-D3(BJ)": 10.9, "CCSD(T)": 11.02}, {"member": "e⁻ + SiF(NH2) → Si(NH2)⁺ + F + 2 e⁻", "ωB97M-V": 13.02, "PBE0-D3(BJ)": 13.07, "r²SCAN-D4": 13.24, "B2GP-PLYP-D3(BJ)": 13.06, "CCSD(T)": 13.16}, {"member": "e⁻ + GeF(NH2) → Ge(NH2)⁺ + F + 2 e⁻", "ωB97M-V": 12.27, "PBE0-D3(BJ)": 12.26, "r²SCAN-D4": 12.47, "B2GP-PLYP-D3(BJ)": 12.3, "CCSD(T)": 12.37}, {"member": "e⁻ + SnF(NH2) → Sn(NH2)⁺ + F + 2 e⁻", "ωB97M-V": 11.82, "PBE0-D3(BJ)": 11.73, "r²SCAN-D4": 11.95, "B2GP-PLYP-D3(BJ)": 11.77, "CCSD(T)": 11.86}], "agreement": {"margin": 0.05, "all methods": {"on_each_member's_sign": {"agree": 20, "disagree": 0}, "on_each_pair's_order": {"agree": 161, "disagree": 16, "too_close_to_tell": 13}}, "PBE0-D3(BJ) against ωB97M-V": {"on_each_member's_sign": {"agree": 20, "disagree": 0}, "on_each_pair's_order": {"agree": 169, "disagree": 3, "too_close_to_tell": 18}, "mean_difference": -0.09, "mean_absolute_difference_as_percent_of_the_mean_size": 0.8, "mean_absolute_difference_in_changes_between_members_as_percent_of_their_mean_size": 15.4}, "r²SCAN-D4 against ωB97M-V": {"on_each_member's_sign": {"agree": 20, "disagree": 0}, "on_each_pair's_order": {"agree": 168, "disagree": 12, "too_close_to_tell": 10}, "mean_difference": 0.124, "mean_absolute_difference_as_percent_of_the_mean_size": 1.5, "mean_absolute_difference_in_changes_between_members_as_percent_of_their_mean_size": 22.3}, "B2GP-PLYP-D3(BJ) against ωB97M-V": {"on_each_member's_sign": {"agree": 20, "disagree": 0}, "on_each_pair's_order": {"agree": 174, "disagree": 4, "too_close_to_tell": 12}, "mean_difference": -0.0355, "mean_absolute_difference_as_percent_of_the_mean_size": 0.7, "mean_absolute_difference_in_changes_between_members_as_percent_of_their_mean_size": 17.6}, "CCSD(T) against ωB97M-V": {"on_each_member's_sign": {"agree": 20, "disagree": 0}, "on_each_pair's_order": {"agree": 175, "disagree": 1, "too_close_to_tell": 14}, "mean_difference": 0.088, "mean_absolute_difference_as_percent_of_the_mean_size": 0.9, "mean_absolute_difference_in_changes_between_members_as_percent_of_their_mean_size": 13.4}}}, {"quantity": "the threshold at 0 K of dissociative attachment, with the electron on what remains, in eV", "methods_and_checks": ["A threshold is the least energy that an electron has to bring for the parts at rest, with no barrier or resonance calculated, and a negative one means that the step gives out energy. Single points in PySCF, in a triple-zeta basis with diffuse functions (quadruple zeta for CCSD(T)), on ωB97X-D3(BJ) structures, with a shared spin–orbit shift and, unless the value is vertical, zero-point energy. A member may never have been made. Each ion has the lowest form that any start reached. Other isomers weren't searched for, and may lie lower. Thresholds of attachment aren't checked against measurements."], "members": [{"member": "e⁻ + MgF(NH2) → Mg(NH2)⁻ + F", "ωB97M-V": 5.04, "PBE0-D3(BJ)": 4.83, "r²SCAN-D4": 5.04, "B2GP-PLYP-D3(BJ)": 5.08, "CCSD(T)": 5.06}, {"member": "e⁻ + TiF(NH2) → Ti(NH2)⁻ + F", "ωB97M-V": 5.75, "PBE0-D3(BJ)": 5.77, "r²SCAN-D4": 6.05, "B2GP-PLYP-D3(BJ)": 5.84, "CCSD(T)": 5.78}, {"member": "e⁻ + ZrF(NH2) → Zr(NH2)⁻ + F", "note": "The singlet of ZrF(NH2) lies too close to its triplet to be sure of its spin. In the reference determinant of B2GP-PLYP-D3(BJ), Zr(NH2)⁻ is a mixture of spins (⟨S²⟩ is 2.16, against 2.00 for a pure triplet), which makes B2GP-PLYP-D3(BJ) less sure.", "ωB97M-V": 6.16, "PBE0-D3(BJ)": 6.14, "r²SCAN-D4": 6.29, "B2GP-PLYP-D3(BJ)": 6.28, "CCSD(T)": 6.09}, {"member": "e⁻ + TaF(NH2) → Ta(NH2)⁻ + F", "note": "The methods disagree on the spin of TaF(NH2): the quartet is lower in PBE0-D3(BJ), by up to 0.08 eV. The relaxed TaF(NH2) is taken as the doublet in every method. In the reference determinant of B2GP-PLYP-D3(BJ), TaF(NH2) is a mixture of spins (⟨S²⟩ is 1.31, against 0.75 for a pure doublet), which makes B2GP-PLYP-D3(BJ) less sure.", "ωB97M-V": 6.38, "PBE0-D3(BJ)": 6.15, "r²SCAN-D4": 6.43, "B2GP-PLYP-D3(BJ)": 6.41, "CCSD(T)": 6.23}, {"member": "e⁻ + MoF(NH2) → Mo(NH2)⁻ + F", "ωB97M-V": 4.97, "PBE0-D3(BJ)": 5.06, "r²SCAN-D4": 5.2, "B2GP-PLYP-D3(BJ)": 5.1, "CCSD(T)": 4.94}, {"member": "e⁻ + WF(NH2) → W(NH2)⁻ + F", "note": "The methods disagree on the spin of WF(NH2): the quintet is lower in PBE0-D3(BJ) and r²SCAN-D4, by up to 0.37 eV. The relaxed WF(NH2) is taken as the triplet in every method. The methods disagree on the spin of WF(NH2): the singlet is lower in r²SCAN-D4, by up to 0.10 eV. The relaxed WF(NH2) is taken as the triplet in every method.", "ωB97M-V": 5.61, "PBE0-D3(BJ)": 5.36, "r²SCAN-D4": 5.43, "B2GP-PLYP-D3(BJ)": 5.67, "CCSD(T)": 5.39}, {"member": "e⁻ + RuF(NH2) → Ru(NH2)⁻ + F", "note": "The methods disagree on the spin of Ru(NH2)⁻: the quintet is lower in B2GP-PLYP-D3(BJ), by up to 0.04 eV. The relaxed Ru(NH2)⁻ is taken as the triplet in every method. In ωB97M-V, Ru(NH2)⁻ is a mixture of spins (⟨S²⟩ is 2.43, against 2.00 for a pure triplet), and no energy is corrected for that.", "ωB97M-V": 4.2, "PBE0-D3(BJ)": 4.23, "r²SCAN-D4": 4.33, "B2GP-PLYP-D3(BJ)": 4.3, "CCSD(T)": 4.21}, {"member": "e⁻ + CoF(NH2) → Co(NH2)⁻ + F", "note": "In r²SCAN-D4, CoF(NH2) slid away from the electronic state that it started in.", "ωB97M-V": 4.47, "PBE0-D3(BJ)": 4.42, "r²SCAN-D4": 4.52, "B2GP-PLYP-D3(BJ)": 4.6, "CCSD(T)": 4.51}, {"member": "e⁻ + RhF(NH2) → Rh(NH2)⁻ + F", "note": "The doublet of RhF(NH2) lies too close to its quartet to be sure of its spin. In ωB97M-V, Rh(NH2)⁻ is a mixture of spins (⟨S²⟩ is 0.96, against 0.75 for a pure doublet), and no energy is corrected for that.", "ωB97M-V": 3.5, "PBE0-D3(BJ)": 3.47, "r²SCAN-D4": 3.56, "B2GP-PLYP-D3(BJ)": 3.5, "CCSD(T)": 3.35}, {"member": "e⁻ + IrF(NH2) → Ir(NH2)⁻ + F", "note": "The quartet of IrF(NH2) lies too close to its doublet to be sure of its spin. In the reference determinant of B2GP-PLYP-D3(BJ), IrF(NH2) is a mixture of spins (⟨S²⟩ is 1.01, against 0.75 for a pure doublet), which makes B2GP-PLYP-D3(BJ) less sure. Its own record has more doubts.", "ωB97M-V": 3.8, "PBE0-D3(BJ)": 3.72, "r²SCAN-D4": 3.96, "B2GP-PLYP-D3(BJ)": 3.71, "CCSD(T)": 3.65}, {"member": "e⁻ + CuF(NH2) → Cu(NH2)⁻ + F", "note": "The double hybrid lies 0.80 eV outside the other functionals' range for this value. Either side may be wrong, as where one determinant describes a species badly.", "ωB97M-V": 3.6, "PBE0-D3(BJ)": 3.54, "r²SCAN-D4": 3.86, "B2GP-PLYP-D3(BJ)": 2.75, "CCSD(T)": 3.47}, {"member": "e⁻ + ZnF(NH2) → Zn(NH2)⁻ + F", "ωB97M-V": 4.19, "PBE0-D3(BJ)": 4.1, "r²SCAN-D4": 4.22, "B2GP-PLYP-D3(BJ)": 4.2, "CCSD(T)": 4.27}, {"member": "e⁻ + SiF(NH2) → Si(NH2)⁻ + F", "note": "The singlet of Si(NH2)⁻ lies too close to its triplet to be sure of its spin.", "ωB97M-V": 6.47, "PBE0-D3(BJ)": 6.01, "r²SCAN-D4": 6.05, "B2GP-PLYP-D3(BJ)": 6.32, "CCSD(T)": 6.3}, {"member": "e⁻ + GeF(NH2) → Ge(NH2)⁻ + F", "ωB97M-V": 5.36, "PBE0-D3(BJ)": 5.08, "r²SCAN-D4": 5.14, "B2GP-PLYP-D3(BJ)": 5.33, "CCSD(T)": 5.29}, {"member": "e⁻ + SnF(NH2) → Sn(NH2)⁻ + F", "ωB97M-V": 4.72, "PBE0-D3(BJ)": 4.48, "r²SCAN-D4": 4.57, "B2GP-PLYP-D3(BJ)": 4.7, "CCSD(T)": 4.66}], "agreement": {"margin": 0.05, "all methods": {"on_each_member's_sign": {"agree": 15, "disagree": 0}, "on_each_pair's_order": {"agree": 96, "disagree": 6, "too_close_to_tell": 3}}, "PBE0-D3(BJ) against ωB97M-V": {"on_each_member's_sign": {"agree": 15, "disagree": 0}, "on_each_pair's_order": {"agree": 99, "disagree": 3, "too_close_to_tell": 3}, "mean_difference": -0.124, "mean_absolute_difference_as_percent_of_the_mean_size": 2.9, "mean_absolute_difference_in_changes_between_members_as_percent_of_their_mean_size": 14.4}, "r²SCAN-D4 against ωB97M-V": {"on_each_member's_sign": {"agree": 15, "disagree": 0}, "on_each_pair's_order": {"agree": 98, "disagree": 4, "too_close_to_tell": 3}, "mean_difference": 0.0287, "mean_absolute_difference_as_percent_of_the_mean_size": 3.2, "mean_absolute_difference_in_changes_between_members_as_percent_of_their_mean_size": 19.1}, "B2GP-PLYP-D3(BJ) against ωB97M-V": {"on_each_member's_sign": {"agree": 15, "disagree": 0}, "on_each_pair's_order": {"agree": 100, "disagree": 2, "too_close_to_tell": 3}, "mean_difference": -0.0287, "mean_absolute_difference_as_percent_of_the_mean_size": 2.5, "mean_absolute_difference_in_changes_between_members_as_percent_of_their_mean_size": 17.1}, "CCSD(T) against ωB97M-V": {"on_each_member's_sign": {"agree": 15, "disagree": 0}, "on_each_pair's_order": {"agree": 104, "disagree": 0, "too_close_to_tell": 1}, "mean_difference": -0.068, "mean_absolute_difference_as_percent_of_the_mean_size": 1.9, "mean_absolute_difference_in_changes_between_members_as_percent_of_their_mean_size": 9.1}}}]}